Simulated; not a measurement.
{"property": "binding of a point defect to a dislocation", "host": "SiC", "host_structure": "4H", "dislocation": "basal 90° Shockley partial", "burgers_vector": "1/3⟨1-100⟩, 1.78 Å long", "line": "⟨11-20⟩", "glide_plane": "(0001)", "core": "Si core", "form": "glide set, with the single-period reconstruction, which in r²SCAN lies 0.08 eV/Å above the lowest form found", "defect": "Ga in place of Si", "series": ["Substitutes for Si, and its vacancy, at the basal 90° Shockley partial (Si core; single period) in 4H-SiC, by defect", "Ga in place of Si at the dislocations of 4H-SiC, by dislocation"], "definition": "The defect's energy in the perfect crystal less that at its best place found at the core, each over the same cell without it, so that a positive value means attraction. The defect is defined by the atoms added and removed, and may take any shape. The main value has the Fermi level at the middle of each method's own gap, and on each side the charge that HSE06 makes stable there, among those found. The cores' own bands keep their filling.", "cell": "A periodic cell of 896 atoms, 12.3 Å long along the line, has two straight dislocations of opposite sign, joined by a ribbon of single Shockley stacking fault. Each lies 19 Å from the nearest other, and the cell was strained to cancel its mean stress, except along the line. The two cores are chemically unlike. One dislocation takes the defect.", "method": "Plane-wave PAW DFT in our DFT code, at 0 K, with no vibrations or spin–orbit coupling. Every run has a cutoff of 330 eV (the middle of its fade, and below the program's default for many elements) and Gaussian smearing of 0.01 eV. r²SCAN relaxed the structures, at its own lattice. The values in HSE06 and a dielectric-dependent r²SCAN hybrid (15.1% exact exchange, which is 1/ε∞ in r²SCAN) are single points on those. Each supercell's energy follows our DFT code's search for lower electronic states, magnetic ones included. The reference is a perfect supercell of 896 atoms with the same length along the line. Forces are under 0.02 eV/Å, at the k-point (¼, ¼, ¼). Charged cells have Kumagai and Oba's correction, with r²SCAN's static permittivity (a mean of 10.0), and the two cells are aligned by the potential at the atoms farthest from the cores. A charge counts only where our own test finds its carriers bound to the defect, and not spread through the cell or along a core. A carrier that only a hybrid's own relaxation would trap is missed.", "search": "At the core the learned potential PET-MAD made 57 relaxations, from unlike sites and from random leaps. At each charge of the main search another learned potential relaxed 34 starts. DFT relaxed 25 structures: the lowest of those and some sites picked for their strain or bonding, and at other charges its own lowest and some with a bond opened. The perfect crystal was searched likewise, with 6 in DFT.", "known_errors": "This kind of calculation missed its small check against measurements. In Si, r²SCAN binds neutral O 44% and neutral B 90% more strongly than measured, and neutral Au 53% more weakly, though measurements average over sites. A weaker check of sites, mostly against images of nitride alloys, passed with 9 of 10: in eight cases in GaN, AlN and diamond (four from one experiment) r²SCAN puts the solute on the observed side of the core, as its size alone would, and in GaN it picks the dislocation that gathers more Al, but not the one that gathers more Mg. Binding energies in other hosts, and the charge levels, are unchecked. In 15 repeats, a cell with 1.8 times the atoms changed r²SCAN's binding by 0.025 eV (3%) on average, and by up to 0.08 eV (20%) for a charged dopant in GaAs. In 5, a longer line changed it by 0.016 eV (1%) on average. In 29 random cases, two searches from different seeds, one twice as wide and neither with exchanges of atoms, gave main values within 0.05 eV in 25. For a vacancy and an interstitial in SiC they differed by 0.6 and 0.7 eV (19 and 66%). In 6 cases the energy at some charge differed by over 0.1 eV, so the other charges and the levels are less sure. On 67 bindings in 14 semiconductors, r²SCAN in VASP differed by 0.024 eV (2%) on average, and at most by 0.18 eV (43%), for Cu in InP. That leaves out five in which VASP ended in another spin state, and those in which it gave no value. In 58 tests of r²SCAN, PBEsol and RPBE on small cells, these settings gave forces within 0.5% of those at 600 eV with the default cores.", "charge": {"at_the_core": -1, "in_the_perfect_crystal": -1}, "binding_energy_eV": {"r²SCAN": 0.43, "HSE06": 0.46, "dielectric-dependent r²SCAN hybrid": 0.45}, "agreement": "All find attraction. They span 0.03 eV, or 7% of their mean size.", "by_charge": {"+3": {"r²SCAN at the core": "3 C at 1.92–1.93 Å, 0.0 μB, but not stable while the clean core is neutral, so the core itself may hold these carriers", "r²SCAN in the perfect crystal": "not calculated"}, "+2": {"r²SCAN at the core": "3 C at 1.92–1.93 Å, 1.0 μB, but not stable while the clean core is neutral, so the core itself may hold these carriers", "r²SCAN in the perfect crystal": "not calculated"}, "+1": {"r²SCAN at the core": "3 C at 1.92–1.93 Å, 0.0 μB", "r²SCAN in the perfect crystal": "leaves holes in a band"}, "0": {"r²SCAN at the core": "3 C at 1.95–1.97 Å, 1.0 μB", "r²SCAN in the perfect crystal": "4 C at 1.99–2.01 Å, 1.0 μB", "binding_eV": {"r²SCAN": 1.44, "HSE06": 1.72}}, "−1": {"r²SCAN at the core": "4 C at 2.02–2.12 Å, 0.0 μB", "r²SCAN in the perfect crystal": "4 C at 2.00 Å, 0.0 μB", "binding_eV": {"r²SCAN": 0.43, "HSE06": 0.46}}}, "charge_levels": {"about": "Transitions between the charges that count, in eV above the perfect crystal's valence edge, so with no shallow, hydrogen-like ones. HSE06 has only the charges that r²SCAN makes stable, or nearly so, in or near its gap, at the core or in the crystal. The core's are given only within the window in which the clean core stays neutral, as judged by the clean array's bands and by opening a bond to trap two carriers.", "r²SCAN": {"crystal's_gap": 2.61, "in_the_perfect_crystal": {"0/−1": 0.13}, "window": [0.51, 2.07], "at_the_core": {"+1/0": 1.1, "0/−1": 1.14}, "binding_eV_with_the_Fermi_level_at_the_window's_ends": [1.64, 0.43]}, "HSE06": {"crystal's_gap": 3.14, "in_the_perfect_crystal": {"0/−1": 0.17}, "window": [0.76, 2.61], "at_the_core": {"+1/−1": 1.47}, "binding_eV_with_the_Fermi_level_at_the_window's_ends": [1.87, 0.46]}}, "by_place": {"about": "r²SCAN's binding at each unlike place that it relaxed, with the charge −1 there and in the perfect crystal. The crystal has hexagonal and cubic sites, and the reference is the lower, so a place of the other sort includes their difference.", "columns": ["x from the core's middle (Å)", "y", "the clean site's volume (% over the crystal's)", "nearest atoms", "binding (eV)"], "rows": [[-1.5, -1.9, 6.2, "4 C at 2.02–2.12 Å", 0.43], [1.4, -1.8, 6.4, "4 C at 2.03–2.08 Å", 0.42], [-1.2, 0.7, 13.2, "3 C + 1 Si at 1.96–2.40 Å", 0.14], [1.0, 0.7, 10.5, "3 C + 1 Si at 1.97–2.42 Å", 0.13], [-6.7, 10.6, 0.3, "4 C at 1.99 Å", -0.07, "between the dislocations"], [-2.2, 3.2, -5.6, "4 C at 1.96–1.97 Å", -0.38]]}, "structures_in_r²SCAN": {"about": "Of the main states. Atoms are given in Å from the guest, with z along the line, and at the core y normal to (0001). The crystal's nearest neighbours are 1.89 Å apart. A Löwdin charge depends on its basis, and suits only a comparison of the two places.", "clean_core": {"period_ang": 3.08, "in_6.16_ang_of_line": {"rings_of_3_4_5_or_7_atoms": {"5": 2, "7": 6}, "atoms_without_their_four_usual_neighbours": {"Si bonded to 3 C and 1 Si": 4}}, "shortest_and_longest_bonds_ang": {"Si–C": [1.84, 2.02], "Si–Si": [2.39, 2.39]}, "least_and_greatest_bond_angle_deg": [95, 134]}, "at_the_core": {"ang_from_the_core's_middle": 2.4, "side": "away from the extra half-plane (stretched)", "clean_site's_Voronoi_volume_percent_over_the_crystal's": 6.2, "clean_site's_neighbours": {"C": 4}, "electron's_potential_energy_at_the_clean_site_over_the_far_atoms'_eV": -0.28, "nearest_atoms": "4 C at 2.02–2.12 Å", "ang_off_its_site": 0.04, "host_atoms_that_moved_over_0.3_bonds": 0, "Lowdin_charge_e": 0.54, "moment_added_to_the_cell_muB": 0.0, "charge_correction_eV": 0.07, "atoms": ["Ga 0.00 0.00 0.00", "C -0.97 -0.71 -1.62", "C -0.98 -0.70 1.62", "C -0.45 1.96 0.20", "C 2.04 -0.57 -0.14", "Si 0.34 2.63 -1.30", "Si -0.06 -0.01 -3.07", "Si -0.06 0.00 3.08", "Si -0.83 -2.55 1.51", "Si -0.83 -2.56 -1.59", "Si 1.93 -2.49 -0.10", "C 0.12 -3.17 -0.05", "Si -2.77 -0.09 -1.54", "Si -2.78 -0.09 1.55", "Si 0.34 2.64 1.75", "Si 2.97 0.01 1.36", "Si -2.23 2.46 0.08"]}, "in_the_perfect_crystal": {"nearest_atoms": "4 C at 2.00 Å", "ang_off_its_site": 0.0, "host_atoms_that_moved_over_0.3_bonds": 0, "Lowdin_charge_e": 0.53, "moment_added_to_the_cell_muB": 0.0, "charge_correction_eV": 0.07, "atoms": ["Ga 0.00 0.00 0.00", "C -0.94 -0.67 1.63", "C -0.94 -0.67 -1.63", "C 1.88 -0.67 0.00", "C 0.00 2.00 0.00", "Si -0.02 -0.01 -3.08", "Si -0.02 -0.01 3.08", "Si 2.68 -0.01 1.53", "Si 2.68 -0.01 -1.53", "Si -2.66 -0.01 -1.55", "Si -2.66 -0.01 1.55", "Si 1.77 2.53 0.00", "Si -0.88 2.53 1.53", "Si -0.88 2.53 -1.53", "Si 1.79 -2.51 0.00", "Si -0.90 -2.51 -1.55", "Si -0.90 -2.52 1.55"]}}, "run_times": ["r²SCAN relaxation of the host alone in the dipole's cell, with a search for lower electronic states, in our DFT code (896 atoms): 529 s on 32 vCPUs (AMD EPYC).", "a search of a defect's sites and shapes, with the learned potential PET-MAD, 2 runs (896 atoms): 181 to 322 s each on 16 vCPUs (AMD EPYC).", "r²SCAN relaxation of the defect in the dipole's cell, with a search for lower electronic states, in our DFT code, 25 runs (896 atoms): 33 to 107 s each on one H100.", "relaxations with a learned potential, and not DFT, 8 runs (896 atoms): 7 to 17 s each on one shared H100.", "HSE06 single point of the defect in the dipole's cell, with a search for lower electronic states, in our DFT code, 5 runs (896 atoms): 59 to 69 s each on one H100.", "HSE06 single point of the host alone in the dipole's cell, with a search for lower electronic states, in our DFT code (896 atoms): 61 s on one H200.", "r²SCAN relaxation of carriers that the clean core traps, in the dipole's cell, with a search for lower electronic states, in our DFT code, 2 runs (896 atoms): 951 to 1,239 s each on 32 vCPUs (AMD EPYC).", "HSE06 single point of carriers that the clean core traps, in the dipole's cell, with a search for lower electronic states, in our DFT code (896 atoms): 58 s on one H100.", "dielectric-dependent r²SCAN hybrid single point of the defect in the dipole's cell, with a search for lower electronic states, in our DFT code (896 atoms): 89 s on one H100.", "dielectric-dependent r²SCAN hybrid single point of the host alone in the dipole's cell, with a search for lower electronic states, in our DFT code (896 atoms): 83 s on one H100.", "r²SCAN relaxation of the host alone in the perfect supercell, with a search for lower electronic states, in our DFT code (896 atoms): 455 s on 32 vCPUs (AMD EPYC).", "r²SCAN relaxation of the defect in the perfect supercell, with a search for lower electronic states, in our DFT code, 2 runs (896 atoms): 1,855 to 2,460 s each on 32 vCPUs (Intel Xeon).", "r²SCAN relaxation of the defect in the perfect supercell, with a search for lower electronic states, in our DFT code, 4 runs (896 atoms): 49 to 70 s each on one H100.", "HSE06 single point of the defect in the perfect supercell, with a search for lower electronic states, in our DFT code, 2 runs (896 atoms): 63 to 111 s each on one H100.", "HSE06 single point of the host alone in the perfect supercell, with a search for lower electronic states, in our DFT code (896 atoms): 61 s on one H200.", "dielectric-dependent r²SCAN hybrid single point of the defect in the perfect supercell, with a search for lower electronic states, in our DFT code (896 atoms): 88 s on one H100.", "dielectric-dependent r²SCAN hybrid single point of the host alone in the perfect supercell, with a search for lower electronic states, in our DFT code (896 atoms): 88 s on one H100."]}